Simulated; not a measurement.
{"formula": "K2FeF6", "space_group": "C2/m", "property": "magnetic ordering temperature, exchange couplings and magnons", "method": {"name": "r²SCAN+U (U = 2.5 eV on Fe) fit to collinear orders' energies, with a classical Monte Carlo", "program": "The DFT code and UppASD 6.0.2", "known_error": "On oxides and fluorides with a U it was mostly too low, and came within a quarter of the measured ordering temperature for 7 of 9 in our first test but only 1 of 11 in a second, where it gave 0.1 to 2 times the measured one, and it was far too high for a ferromagnetic iodide."}, "notes": ["These values belong to the calculated collinear order, which may well not be the real one, and another order would have others.", "The couplings are from the energies of collinear orders, with the relaxed crystal held. 20 runs were made, in cells of up to 36 atoms. The k-meshes have 40 to 90 points.", "The model leaves out anisotropy, which can hold a collinear order against a small gain.", "The Curie–Weiss temperature is much rougher than an ordering temperature, and can have the wrong sign where couplings compete.", "A coupling's neighbours are the number of such pairs that an atom of its first site has, on average.", "With the same couplings, quantum spins S would have mean-field and Curie–Weiss temperatures (S + 1)/S times as large as these classical ones.", "With a U the couplings and magnons may still be too strong. Classical spins order too low, which can hide that in the temperature.", "The remaining notes are on the crystal's structure and ground state.", "In our tests on five chlorides and bromides, the gap in r²SCAN with a U was up to 1.5 eV too narrow. We have tested no fluoride, whose gap may be several eV too narrow.", "r²SCAN+U can choose the wrong magnetic order, or give one to a crystal that really has none.", "With a U, an order of the d orbitals can distort a crystal far more than it really does."], "caution": "Some of these results are doubtful; see the notes after them.", "structure": {"cell": {"a": 9.987, "b": 5.513, "c": 4.602, "beta": 90.46}, "sites": [["K", "4i", 0.3256, 0, 0.7109], ["Fe", "2a", 0, 0, 0], ["F", "4i", 0.1676, 0, 0.2184], ["F", "8j", 0.0696, 0.2334, 0.7751]], "relaxed_in": "r²SCAN+U (U = 2.5 eV on Fe)", "starting_structure": "a calculated one, made by putting other elements into a structure from the Materials Project or the Crystallography Open Database and relaxing it with the learned potential PET-OMat"}, "values": {"curie_temperature_K": null, "mean_field_temperature_K": null, "curie_weiss_temperature_K": 8.1, "model_keeps_the_order": false, "magnon_bandwidth_meV": null, "mean_spins_with_what_they_induce_μB": {"Fe": 4.0}, "chief_couplings": [{"pair": "Fe–Fe", "distance_Å": 4.6, "neighbours": 2, "J_meV": -0.12}, {"pair": "Fe–Fe", "distance_Å": 5.51, "neighbours": 2, "J_meV": -0.31}, {"pair": "Fe–Fe", "distance_Å": 5.7, "neighbours": 4, "J_meV": 0.72}, {"pair": "Fe–Fe", "distance_Å": 7.18, "neighbours": 4, "J_meV": 0.03}, {"pair": "Fe–Fe", "distance_Å": 7.3, "neighbours": 4, "J_meV": -0.01}, {"pair": "Fe–Fe", "distance_Å": 7.35, "neighbours": 4, "J_meV": 0.0}]}, "ground_state": {"method": "r²SCAN+U", "program": "dft", "energy_above_hull_meV_per_atom": 0, "magnetic_order": "ferromagnetic", "kind_of_order_is_decided_in_this_method": false}, "notes_on_the_results": {"notes": ["They are fitted to E = −Σ J e·e over pairs of unit vectors, so a positive J favours parallel spins. There are 7 couplings, out to 9.2 Å, which take in those of longer bonds. Of the couplings, 1 is too small to tell from none, and taken as none. The fit misses the energies by 0.01 meV per spin, where those energies span 3.0 meV per spin. One of the orders lies 0.16 meV per spin below the calculated order.", "All of one atom's couplings add up to: Fe +2.09 meV.", "Cooled in UppASD, the model ends in a spiral or canted state, 0.17 meV per spin below this order. That gain is 13.9% of the cooled state's energy. In that state the Fe–Fe pairs at 4.60 Å that are parallel in this order have a mean cosine of −1.00, and the Fe–Fe pairs at 7.18 Å that are parallel in this order have a mean cosine of −0.94.", "In a classical Monte Carlo (UppASD) the cooled state orders at 4.7 K, against 9.4 K in mean field. Since that state isn't the collinear order that was calculated, neither of its temperatures is given as a value. In one direction the order has next to no stiffness, so the Monte Carlo's figure depends much on the shape of the sample that was simulated, and isn't given as a value.", "The remaining notes are on the crystal's structure and ground state.", "The crystal's relaxation began in space group P-3m1 with 9 atoms in the primitive cell, and didn't keep that symmetry.", "The magnetic order is undecided, since the lowest states are too close to rank with confidence."]}, "run_times": {"this_property": ["r²SCAN+U single point, 20 runs (spin-polarised): from 8 s (18 atoms, 80 k-points) to 35 s (36 atoms, 40 k-points) on 16 vCPUs, summing to 6.6 min.", "UppASD, classical Heisenberg Monte Carlo temperature scan with the model's ground state (1 spin and 10 couplings per cell, supercells of some thousands of spins): 1.7 min on 16 vCPUs (Intel Xeon).", "Together these used 2.2 vCPU-hours."]}}